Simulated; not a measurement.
{"formula": "MgSO4", "space_group": "F-43m", "property": "effective masses", "method": {"name": "r²SCAN without spin–orbit coupling or phonons, as the bare bands' conductivity masses, averaged over each edge's carriers at 300 K", "program": "The DFT code and BoltzTraP2 26.3.1", "known_error": "We have no test on bands as narrow as its holes', whose masses depend strongly on the functional, and whose real carriers often hop as small polarons, while in our tests the electrons' masses of 12 semiconductors were 8% off HSE06's."}, "notes": ["The distance to the next band is the least at one k-point, among the states within 0.1 eV of the edge.", "The remaining notes are on the crystal's structure and ground state.", "The gap in r²SCAN is typically 20 to 30% too narrow, by our tests."], "values": {"electron_mass_mₑ": 0.66, "electron_density_of_states_mass_mₑ": 0.65, "effective_density_of_conduction_states_at_300_K_per_cm3": 1.3e+19, "conduction_bottom_at": "Γ", "distance_to_the_next_conduction_band_eV": 3.13, "hole_mass_mₑ": 3.6, "hole_density_of_states_mass_mₑ": 16, "effective_density_of_valence_states_at_300_K_per_cm3": 1.7e+21, "valence_top_at": "L", "distance_to_the_next_valence_band_eV": 0.0}, "structure": {"cell": {"a": 7.804}, "sites": [["Mg", "4a", 0, 0, 0], ["S", "4c", 0.25, 0.25, 0.25], ["O", "16e", 0.1416, 0.1416, 0.1416]], "relaxed_in": "r²SCAN", "starting_structure": "a calculated one from the Open Quantum Materials Database"}, "ground_state": {"method": "r²SCAN", "program": "dft", "energy_above_hull_meV_per_atom": 79, "magnetic_order": "none"}, "notes_on_the_results": {"notes": ["The valence band comes within 0.02 eV of its top at Γ too.", "The remaining notes are on the crystal's structure and ground state.", "The crystal lies 79 meV per atom above another structure of this formula, a measured one (COD 2300128) in space group Cmcm."]}, "run_times": {"this_property": ["r²SCAN single point with band energies, 6 runs (6 atoms, 4×4×4 k-mesh): from 5 s (bands at 22 k-points) to 17 s (bands at 320 k-points) on 4 vCPUs (AMD EPYC), summing to 60 s.", "BoltzTraP2, band interpolation and Boltzmann transport (6 atoms, 4 bands, 219 irreducible k-points): 7 s on 4 vCPUs (Intel Xeon).", "Together these used 4.5 vCPU-minutes."]}}